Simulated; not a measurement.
{"formula": "K2CoBr6", "space_group": "R-3m", "property": "band gap", "method": {"name": "HSE06, without phonons or spin–orbit coupling", "program": "dft", "known_error": "In our tests HSE06 and r²SCAN disagreed on which magnets are half-metals, as on Co₂MnSi and Co₂FeSi, and we have no test of one spin's gap against measurement."}, "notes": ["HSE06 exaggerates a metal's splitting of the spins, and can make a half-metal of one that really has no such gap, or no moments.", "The calculation keeps the crystal's symmetry, so it could miss a gap that needs orbitals or charges to order, or atoms to pair.", "The remaining notes are on the crystal's structure and ground state.", "r²SCAN+U+rVV10 can choose the wrong magnetic order, or give one to a crystal that really has none.", "With a U, an order of the d orbitals can distort a crystal far more than it really does."], "caution": "Some of these results are doubtful; see the notes after them.", "structure": {"cell": {"a": 7.132, "c": 17.355}, "sites": [["K", "6c", 0, 0, 0.2495], ["Co", "3a", 0, 0, 0], ["Br", "18h", 0.1632, 0.8368, 0.0809]], "relaxed_in": "r²SCAN+U+rVV10 (U = 2.3 eV on Co)", "starting_structure": "a calculated one from the Alexandria database"}, "values": {"band_gap_eV": 0.0, "gap_of_one_spin_eV": 2.47, "sizes_of_the_largest_moments_within_atomic_spheres_μB": {"Co": 1.98, "Br": 0.12}}, "ground_state": {"method": "r²SCAN+U+rVV10", "program": "dft", "energy_above_hull_meV_per_atom": 108, "band_gap_eV": 0.0, "magnetic_order": "ferromagnetic", "kind_of_order_is_decided_in_this_method": false}, "notes_on_the_results": {"notes": ["Those differ slightly, which adds to the error of any difference between the runs, and can by itself fail a check.", "It is a half-metal in HSE06: the minority spin has a gap of 2.47 eV, with the Fermi level about 0.1 eV above the gap's lower edge.", "HSE06's state is the lower of two that were found with the d or f orbitals filled differently, by 58 meV per atom.", "In r²SCAN+U+rVV10 it isn't a half-metal.", "The remaining notes are on the crystal's structure and ground state.", "The crystal's structure is within 0.1 Å of space group Fm-3m.", "The crystal's relaxation began in space group Fm-3m with 9 atoms in the primitive cell, and didn't keep that symmetry.", "The magnetic order is undecided, since the orders that were compared may have ended in different structures or states.", "The crystal comes out as a metal with its U, which suits insulators: a U favours moments, and an order of charges or orbitals that would open a gap can be missed."]}, "run_times": {"this_property": ["HSE06 single point with band energies (9 atoms, 4×4×4 k-mesh, bands at 5 k-points, spin-polarised): 6.1 min on 16 vCPUs (Intel Xeon).", "PBEsol+U single point, 6 runs (9 atoms, 2×2×2 k-mesh, spin-polarised): 6 to 11 s each on 4 vCPUs (Intel Xeon), summing to 57 s.", "PBEsol+U search for the lowest filling of the orbitals (9 atoms, 2×2×2 k-mesh, spin-polarised, light settings): 1.7 min on 4 vCPUs (Intel Xeon).", "HSE06 single point with band energies (9 atoms, 4×4×4 k-mesh, bands at 5 k-points, spin-polarised): 47 s on 16 vCPUs (Intel Xeon).", "Together these used 2.0 vCPU-hours."]}}